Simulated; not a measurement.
{"formula": "Rb4Y3USe8", "space_group": "R-3m", "property": "refractive index and optical absorption", "method": {"name": "r²SCAN+rVV10 by independent particles, moved to HSE06's gap, without excitons, local fields, phonons or spin–orbit coupling", "program": "dft", "known_error": "In our test on PbTe, whose gap spin–orbit coupling nearly closes, this method falsely made it a solar cell of 28% efficiency."}, "notes": ["Spin–orbit coupling, which is left out, splits a partly filled f shell, and may change the gap and this spectrum markedly.", "The onsets share the error of HSE06's gap. We have no test on such magnets, and in our tests on four magnetic dioxides of actinides HSE06 missed the measured gap by 0.3 eV on average.", "The remaining notes are on the crystal's structure and ground state.", "A partly filled 5f shell has several states in r²SCAN, and a calculation can end in one that is up to 0.1 eV per atom above the lowest, with another gap and another ranking of the magnetic orders.", "The ground state's moments on uranium are the spins alone, without the orbital moments that spin–orbit coupling brings. The real moments on uranium, and their order, may be quite different, or they may vanish.", "r²SCAN puts the filled 5f levels of uranium too high and the empty ones too low, so the real gap may be much wider than r²SCAN's.", "The ground state's two gaps alone don't show whether spin–orbit coupling has inverted the bands.", "With spin–orbit coupling a gap in r²SCAN+rVV10 is usually too narrow, unless the bands are inverted, so it needn't be nearer the real one than the gap without.", "r²SCAN+rVV10 can choose the wrong magnetic order, or give one to a crystal that really has none."], "caution": "Some of these results are doubtful; see the notes after them.", "structure": {"cell": {"a": 8.462, "c": 23.723}, "sites": [["Rb", "3a", 0, 0, 0], ["Rb", "9e", 0.5, 0, 0], ["Y", "9d", 0.5, 0, 0.5], ["U", "3b", 0, 0, 0.5], ["Se", "6c", 0, 0, 0.2324], ["Se", "18h", 0.1637, 0.8363, 0.1001]], "relaxed_in": "r²SCAN+rVV10", "starting_structure": "a calculated one from the Alexandria database"}, "values": {"refractive_index_at_long_wavelengths": 2.39, "electronic_permittivity": 5.73, "refractive_index_at_589_nm": 2.22, "refractive_index_at_589_nm_by_polarisation": {"across c": 2.21, "along c": 2.24}, "birefringence_at_long_wavelengths": 0.344, "birefringence_at_589_nm": 0.022, "abbe_number": null, "onset_of_direct_absorption_at_1_per_μm_eV": 1.1, "onset_above_band_gap_eV": 0.0, "onset_of_direct_absorption_at_10_per_μm_eV": 3.97, "direct_absorption_at_589_nm_per_μm": 3.5, "efficiency_of_an_ideal_solar_cell_0.5_μm_thick_by_direct_absorption_percent": 32.0}, "ground_state": {"method": "r²SCAN+rVV10", "program": "dft", "energy_above_hull_meV_per_atom": 6, "magnetic_order": "ferromagnetic", "kind_of_order_is_decided_in_this_method": false}, "notes_on_the_results": {"notes": ["Spin–orbit coupling takes much of r²SCAN+rVV10's gap, so this spectrum, which lacks it, may be far from the real one.", "Every transition is moved up by 0.87 eV, which makes the least direct gap 1.10 eV, as in HSE06. That is also its band gap. The calculated cell is nearly 4 copies of a smaller one, whose bands it folds together, so the least direct gap here may be an indirect gap of that smaller cell.", "The transition across r²SCAN+rVV10's least direct gap, at Γ in this cell's folded zone, is weak: its Kane energy 2|p|²/m is 0.26 eV, as a mean over polarisations (0.39 across c and 0.00 along c). Several states lie at each end, and the Kane energy is summed over those at one end. The first transition at that point whose mean Kane energy is 1 eV or more lies 2.66 eV higher.", "Some polarisation reaches 1 per μm at 1.10 eV, and at 2.55 eV all of them do, a spread of 1.45 eV. By axis, it is first reached at 1.10 eV across c and 2.55 eV along c.", "Up to 8 eV, the mean ε₂, smoothed by 0.1 eV, has peaks of 2.1 at 1.6 eV, 1.3 at 2.3 eV, 7.0 at 4.6 eV and 7.3 at 7.8 eV.", "Light of 589 nm lies above the direct gap, so the index there is the real part of a complex one, which we haven't tested and which can change fast with the wavelength. The mean index rises by 0.0218 from 656 to 486 nm, for an Abbe number of 56.2, which doesn't count, since the crystal absorbs at or near those wavelengths.", "Sunlight (AM1.5G) offers 44.2 mA/cm² above the band gap of 1.10 eV, of which a film 500 nm thick on a mirror, with no reflection at its front, absorbs 43.0. With only the radiative loss of a perfect absorber with that gap, a film's efficiency would be 32.0%. That is as uncertain as the absorption near the edge.", "The shift exceeds the gap that it corrects, so the strength of the absorption near the edge is uncertain. Where that absorption is strong, the index is uncertain too, even at long wavelengths. In a magnet one shift for all transitions is crude, and those within an ion's own shell, which colour many such crystals, are missing. With uranium, spin–orbit coupling could lower the edge by anything from almost nothing to about 1.2 eV, and no value from this spectrum is corrected for that. If p, d or f levels of uranium form a band edge, spin–orbit coupling mixes them, which can brighten a weak or forbidden transition, though not one that parity forbids, and can shrink the spread between polarisations. r²SCAN+rVV10 misplaces the f levels of uranium, so the transitions from or to them are unreliable.", "The remaining notes are on the crystal's structure and ground state.", "The magnetic order is undecided, since the lowest states are too close to rank with confidence. The spins lie 8.5 Å or more apart and hardly couple, so they would be paramagnetic at all but the lowest temperatures.", "The gap depends on the order: in r²SCAN+rVV10 and on the same k-points, another state, with opposed spins and no net moment, has a gap that is 0.07 eV wider."]}, "run_times": {"this_property": ["HSE06 single point with band energies, 2 runs (16 atoms, 16 k-points, bands at 2 k-points, spin-polarised): 3.8 to 4.9 min each on 16 vCPUs (Intel Xeon).", "PBEsol+U single point, 2 runs (16 atoms, 9 k-points, spin-polarised): 22 to 64 s each on 4 vCPUs (Intel Xeon).", "PBEsol+U search for the lowest filling of the orbitals (16 atoms, 9 k-points, spin-polarised, light settings): 2.2 min on 4 vCPUs (Intel Xeon).", "r²SCAN+rVV10 single point with independent-particle optics, 2 runs (16 atoms, 98 k-points, spin-polarised): 93 s (1 k-point for the optics, 49 empty bands) and 13 min (113 empty bands, k·p interpolation between the k-points) on 16 vCPUs (Intel Xeon).", "Together these used 6.3 vCPU-hours."]}}